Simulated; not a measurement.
{"formula": "Sc2TiTe4", "space_group": "C2/m", "property": "band gap and magnetic moments under pressure", "method": {"name": "r²SCAN+rVV10, from cells of slightly less and more volume with the shape and atoms relaxed, at 0 K", "program": "dft", "known_error": "In our tests of r²SCAN on nine mostly stiff crystals without moments, the gap's dE/d ln V was on average 1.0 eV from the measured one and its dE/dP 7 meV per GPa, though a soft crystal's error per GPa can be many times that, and those tests say nothing of a magnet's slopes."}, "notes": ["The slopes leave out spin–orbit coupling, which can change them.", "The remaining notes are on the crystal's structure and ground state.", "r²SCAN+rVV10 can choose the wrong magnetic order, or give one to a crystal that really has none."], "caution": "The crystal's structure or ground state is in some doubt; see the notes after the results.", "values": {"gap_slope_with_pressure_meV_per_GPa": -65.5, "gap_slope_with_log_volume_eV": 3.2, "least_direct_gap_slope_with_log_volume_eV": 1.9, "log_moment_slope_with_log_volume": 0.81, "hydrostatic_bulk_modulus_GPa": 48.8}, "structure": {"cell": {"a": 14.997, "b": 4.091, "c": 7.177, "beta": 118.82}, "sites": [["Sc", "4i", 0.2525, 0, 0.2341], ["Ti", "2a", 0, 0, 0], ["Te", "4i", 0.1157, 0, 0.7817], ["Te", "4i", 0.3745, 0, 0.7077]], "relaxed_in": "r²SCAN+rVV10", "starting_structure": "a calculated one from the Alexandria database"}, "ground_state": {"method": "r²SCAN+rVV10", "program": "dft", "energy_above_hull_meV_per_atom": 0, "band_gap_eV": 0.14, "band_gap_with_spin_orbit_eV": 0.13, "magnetic_order": "antiferromagnetic"}, "notes_on_the_results": {"notes": ["With 1% less and more volume (steps of 0.01 in ln V), and the shape and atoms relaxed, in the same magnetic order, the pressure changes by +0.50 and −0.48 GPa, which is a bulk modulus of 48.8 GPa. Each 1% of volume changes a by 0.33%, b by 0.32% and c by 0.36%, and the angles too.", "The r²SCAN+rVV10 gap changes by −32 meV when squeezed and by +32 meV when stretched, so dE/d ln V is 3.20 eV and dE/dP is −65.5 meV per GPa.", "The least direct gap changes by −19 meV when squeezed and by +19 meV when stretched, so its dE/d ln V is 1.90 eV and its dE/dP is −39.0 meV per GPa.", "The integral of the spin density's size, which is 0.27 μB per atom, changes by −0.83% when squeezed and by +0.79% when stretched, so d ln m/d ln V is 0.81.", "The remaining notes are on the crystal's structure and ground state.", "Calculated moments can open a gap as narrow as this crystal's in one that is really a metal, as r²SCAN's do in TaSe₂, though a real gap may also be wider."]}, "run_times": {"this_property": ["r²SCAN+rVV10 relaxation in a fixed cell, 9 runs (14 atoms, 120 k-points, spin-polarised): from 40 s (1 step) to 2.0 min (5 steps) on 16 vCPUs (AMD EPYC), summing to 10 min.", "r²SCAN+rVV10 single point with band energies, 3 runs (14 atoms, 120 k-points, bands at 206 k-points, spin-polarised): 58 to 62 s each on 16 vCPUs, summing to 3.0 min.", "Together these used 3.6 vCPU-hours."]}}